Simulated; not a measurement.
{"title": "A matched pair for the selective deposition of Mo: Mo(C₆H₆)₂, with no inhibitor, on oxidised Mo and on SiO₂", "precursor": "Mo(C₆H₆)₂ [bis(benzene)molybdenum]", "co-reactant": "H₂ [hydrogen]", "series": ["Selective deposition: Mo(C₆H₆)₂ [bis(benzene)molybdenum], with no inhibitor, on two surfaces. The first is each member in turn, and the second is amorphous SiO₂ with 4.1 OH per nm²", "Selective deposition: each precursor, with no inhibitor, on two surfaces. The first is amorphous MoO₃ with 4.1 OH per nm² (a model of molybdenum's native oxide), and the second is amorphous SiO₂ with 4.1 OH per nm²"], "method": "Plane-wave PAW DFT, on periodic slabs. Learned potentials quenched any glass and proposed the poses and paths, and r²SCAN+rVV10 refined the lowest, so it gives the structures, bond lengths and charges. The other functionals' energies are single points on those structures, with hybrids only where the slab has a gap. A lower pose or path may exist, and only a few sorts of first reaction were searched.", "known_errors": "Such calculations failed our test of whether they predict a measured selectivity. A kinetic rule, which we fixed beforehand, turned their energies into a call of growth on one surface, on the other, or with no selectivity. It was right for 22 of 50 published cases (44%), where always saying “no selectivity” is right for 25. Of the 25 selective cases it got 6 and had 3 backwards, and it called 9 of the other 25 selective. Where all the functionals agreed it was right for 19 of 38. On 24 further cases it got 11, as does that same guess. This tests the slabs, the energies and that rule together, and says nothing of any one energy's accuracy. The simpler comparisons of rates that are given here weren't tested themselves, and neither they nor the methods' agreement should be read as a forecast of whether or where a film grows. Each surface is one small, ideal patch, which is taken to stay as it is. A rate is that of the most reactive site that was found, however scarce, so a face with few such sites can seem as reactive as one with many. Steps, grain boundaries, dirt, later reactions, the precursor's decomposition in the gas and the growth of nuclei are left out, so a ratio of first steps' rates isn't a film's selectivity. This method's transition states missed our check against measurements: r²SCAN+rVV10 put 18 of 19, mostly of small molecules on silicon and metals, lower against the gas than experiments do, and was off by 0.38 eV on average (76% of their mean size, or 3.7 decades in a rate at 250 °C), and rev-vdW-DF2 by 0.30 eV (59%). A second check judged r²SCAN+rVV10's mean errors by pass marks that we fixed beforehand. Its measurements are mostly of small molecules, and its desorptions mostly of weakly bound ones, near 200 K. The 55 free-energy barriers to desorption from metals were 22% off, mostly too high, which passes, but is no better than guessing one value for all (rev-vdW-DF2 was 30% off, mostly too low, and misses). Without Au and Ag r²SCAN+rVV10's error is 32%, which would miss. The 31 on bare oxides and graphite were 18% off, which passes (rev-vdW-DF2 was 29% off, and misses). The 20 prefactors of desorption were 1.5 decades off, mostly too high, which only just passes, but is no better than guessing one value for all. The 16 free-energy barriers to a first reaction on metals were 26% off, mostly too low, which misses (rev-vdW-DF2 was 26% off, mostly too low, and misses). The 14 free-energy barriers to a layer's decomposition on metals were 51% off, mostly too high, which misses, and is no better than guessing one value for all (rev-vdW-DF2 was 50% off, and misses). The worst was four times too high, in a perfect layer that left its fragments no free site, and 3 more layers gave no value. The 10 chances that a precursor reacts at a collision were 4.2 decades off, too high in 8, which misses, and is no better than guessing one value for all (rev-vdW-DF2 was 4.0 decades off, too high in 8, and misses). About half of those references are our estimates from the dose that saturates a face, whereas the calculation is for its best site. The 12 chances that H₂ or CH₄ reacts at a collision with a metal were 1.6 decades off, too high in 12, which passes (rev-vdW-DF2 was 1.0 decades off, too high in 10, and passes). The 43 full layers' densities were 27% off, which misses. On metals the outcome was right for 42 of 43 molecules that react on heating, and 18 of 27 that leave whole, which misses. Another 5 of its slowest cases hadn't ended. No rate was checked for a precursor of Mo, Ru or Hf, on a native oxide, or for any precursor on a layer. The SiO₂ slab isn't in its lowest form. The values here count from the slab as it was prepared, unless they say otherwise.", "definitions": "Energies are electronic ones, in eV, with no zero-point term. A binding energy, a top and a reaction energy count from the surface and the molecule apart, and are negative where they lie lower. A reaction's top is its highest saddle, or what stands in for one, and its products may lie higher still. Its barrier is that top above the whole molecule's bound state, as it's given. No barrier was searched between that state and the gas or a path's start, so the desorption barrier is taken as the binding's size. A reaction's values are those of the site where its path was followed, and its product may lie lower at another. A table of the fastest reaction's rates takes each method's own fastest at each temperature. A star marks what is bound to the surface, and ·H a molecule or ligand that has taken up a hydrogen.", "rates": {"about": "Rates are by transition-state theory, from each named method's energies on r²SCAN+rVV10's structures, with a value for each temperature. The spread is the range of the methods' logarithms. rev-vdW-DF2 and optB88-vdW are close kin, so their agreement shows little. Gases are ideal, with their translation, rigid rotation, symmetry number and spin. Calculated vibrations are r²SCAN+rVV10's harmonic ones, of the whole molecule and of the surface's light atoms that it engages. A small imaginary one counts as real, and any under 50 cm⁻¹ is raised to that. Estimated vibrations come from a rule of ours, which turns a gas's rigid motions into soft vibrations and is fitted to calculated ones, so their prefactors are only typical ones. On 919 calculated states, most of them outside that fit, it misses the free energy's thermal part by 12% on average (about 13-fold in a rate at 280 °C), and by far more with bulky ligands, so it's shifted to match a like calculated state where there is one. Where H₂ meets a precursor's fragment, the estimate for a top or an added product is instead the median of the like calculated ones, which misses those by 7% on average. Every site is taken to cover 0.2 nm², to match the calculated one, to ignore its neighbours and to trap each molecule that strikes it while it's empty. Desorption follows from that by detailed balance. “At once” marks a constant over kT/h, about 10¹³ s⁻¹, where this theory fails and no spread is given. A reaction's rate is how fast an unreacted site is converted for good, if that were its only reaction. A product can fall back until its by-product leaves, or until a further step uses it up, which is assumed to take a second. Only the time that a site spends unreacted is counted, so a rate can exceed that step's. The rate includes the wait for a molecule, so it can't exceed the collisions, and methods that all reach that limit may still differ on the barrier. Tunnelling, other conformers and a weakly bound molecule's free gliding are left out, so the spread isn't the whole error. These are single steps on an ideal face, and not rates of growth.", "celsius": [150, 250, 350], "pressures_Pa": {"co-reactant": 100}}, "surfaces": {"oxidised Mo": {"is": "amorphous MoO₃ with 4.1 OH per nm² (a model of molybdenum's native oxide)", "note": "This is one patch of 1.5 nm² of one glass, whose sites differ from each other and from other patches'. It has a hollow about 5 Å deep. All of its Mo is Mo(VI), where a real native oxide has lower oxides and the metal beneath it, which can take or give electrons.", "slab's_band_edges_from_the_vacuum_eV": {"r²SCAN+rVV10": {"highest_filled": -8.36, "lowest_empty": -6.07}, "HSE06-D3(BJ)": {"highest_filled": -9.15, "lowest_empty": -5.84}}}, "SiO₂": {"is": "amorphous SiO₂ with 4.1 OH per nm²", "note": "This is one patch of 1.5 nm² of one glass, whose sites differ from each other and from other patches'. It has strained small rings, and hollows about 5 Å deep.", "slab's_band_edges_from_the_vacuum_eV": {"r²SCAN+rVV10": {"highest_filled": -8.15, "lowest_empty": -1.93}, "HSE06-D3(BJ)": {"highest_filled": -9.09, "lowest_empty": -1.75}}}}, "precursor_on_the_clean_surfaces": {"SiO₂": {"cell": "1.45 nm², 101 atoms before the gas, 1×1 k-points and 540 eV", "whole_molecule": {"held_by": "no bond or hydrogen bond, going by distances", "shortest_distances_Å": {"its Mo to the face's H": 2.81}, "bader_charge_of_the_bound_molecule_e": 0.11, "binding_energy_eV": {"r²SCAN+rVV10": -1.07, "rev-vdW-DF2": -0.94, "optB88-vdW": -1.21, "HSE06-D3(BJ)": -1.13, "ωB97M-V": -1.14, "spread": "0.27 eV (25%)"}, "vibrations": "calculated", "desorption": {"log10_prefactor_per_second_at_250_C": 16.7, "log10_rate_constant_per_second": {"r²SCAN+rVV10": [5.6, 7.7, 9.2], "rev-vdW-DF2": [7.2, 9.0, 10.2], "optB88-vdW": [4.0, 6.5, 8.1], "HSE06-D3(BJ)": [4.9, 7.2, 8.7], "ωB97M-V": [4.8, 7.1, 8.6], "spread": [3.2, 2.5, 2.1]}}}, "fastest_reaction_by_r²SCAN+rVV10_at_250_C": {"equation": "O–H* + Mo(C₆H₆)₂ → O–Mo(C₆H₆)(C₆H₆·H)*", "doubts": ["Some of these results are doubtful; see the notes after them."], "sort": "addition of the face's O–H to its C₆H₆ ligand and its Mo", "lengths_at_its_top_Å": {"O–H, parting": 3.29, "H–C, forming": 2.34, "Mo–O, forming": 2.79}, "bader_charge_of_the_gas's_atoms_at_its_end_e": 0.84, "barrier_eV": {"r²SCAN+rVV10": 1.08, "rev-vdW-DF2": 0.95, "optB88-vdW": 0.79, "HSE06-D3(BJ)": 1.28, "ωB97M-V": 1.22, "spread": "0.49 eV (45%)"}, "reaction_energy_eV": {"r²SCAN+rVV10": -1.01, "rev-vdW-DF2": -0.96, "optB88-vdW": -1.34, "HSE06-D3(BJ)": -0.91, "ωB97M-V": -0.94, "spread": "0.43 eV (43%)"}, "vibrations": "calculated", "log10_prefactor_per_second_at_250_C": 12.3, "notes_on_the_results": {"doubts": ["By r²SCAN+rVV10 at 250 °C its product mostly falls back, so its rate rests on the assumed further step, and would be higher if that is quicker.", "Another proposed path, which might be lower, came to nothing in DFT.", "Its reaction energy is that of a lower form of the product, to which no way was calculated."]}}, "other_reactions": [{"equation": "Mo(C₆H₆)₂ → Mo(C₆H₆)* + C₆H₆", "no_result": "DFT followed it, but its top, its product or its rate was unsound, so its values are left out. As calculated it wasn't clearly faster than those that are given, though it might be."}]}}, "co_reactant_on_the_clean_surface": {"oxidised Mo": {"cell": "1.46 nm², 105 atoms before the gas, 1×1 k-points and 540 eV", "doubts": ["Some of these results are doubtful; see the notes after them."], "whole_molecule": {"held_by": "no bond or hydrogen bond, going by distances", "shortest_distances_Å": {"its H to the face's H": 2.06}, "bader_charge_of_the_bound_molecule_e": 0.01, "binding_energy_eV": {"r²SCAN+rVV10": -0.12, "rev-vdW-DF2": -0.12, "optB88-vdW": -0.14, "HSE06-D3(BJ)": -0.16, "ωB97M-V": -0.12, "spread": "0.04 eV (33%)"}, "vibrations": "calculated", "desorption": {"log10_rate_constant_per_second": {"r²SCAN+rVV10": ["at once", "at once", "at once"], "rev-vdW-DF2": ["at once", "at once", "at once"], "optB88-vdW": [12.8, 12.9, 13.0], "HSE06-D3(BJ)": [12.6, 12.7, 12.8], "ωB97M-V": ["at once", "at once", 13.1]}}}, "fastest_reaction_by_r²SCAN+rVV10_at_250_C": {"equation": "OH* + H₂ → H* + H₂O", "doubts": ["Its top is the highest structure on the lowest way through all that DFT's search calculated, and may be no true saddle.", "Some of these results are doubtful; see the notes after them."], "sort": "condensation of its H–H with the face's O–H group", "lengths_at_its_top_Å": {"H–H, parting": 1.04, "H–O, forming": 1.22, "Mo–H, forming": 2.0}, "barrier_eV": {"r²SCAN+rVV10": 1.15, "rev-vdW-DF2": 1.14, "optB88-vdW": 1.17, "HSE06-D3(BJ)": 1.1, "ωB97M-V": 1.41, "spread": "0.31 eV (27%)"}, "top_eV": {"r²SCAN+rVV10": 1.03, "rev-vdW-DF2": 1.02, "optB88-vdW": 1.03, "HSE06-D3(BJ)": 0.94, "ωB97M-V": 1.29, "spread": "0.35 eV (34%)"}, "reaction_energy_with_the_by_product_in_the_gas_eV": {"r²SCAN+rVV10": 1.98, "rev-vdW-DF2": 1.87, "optB88-vdW": 1.92, "HSE06-D3(BJ)": 1.58, "ωB97M-V": 1.69, "spread": "0.40 eV (20%)"}, "desorption_barrier_of_the_by_product_eV": {"r²SCAN+rVV10": 1.81, "rev-vdW-DF2": 1.64, "optB88-vdW": 1.67, "HSE06-D3(BJ)": 1.67}, "vibrations": "calculated", "log10_prefactor_per_second_at_250_C": 10.7, "notes_on_the_results": {"doubts": ["An approximate top stands in for its transition state, so its rate is rough."]}}, "log10_rate_of_the_fastest_reaction_per_site_per_second": {"rev-vdW-DF2": [-14.7, -11.6, -8.6], "optB88-vdW": [-15.0, -12.1, -9.0], "HSE06-D3(BJ)": [-11.1, -8.8, -6.3], "ωB97M-V": [-13.1, -7.5]}, "other_reactions": [{"equation": "H₂ → H* + H*", "doubts": ["Some of these results are doubtful; see the notes after them."], "r²SCAN+rVV10": {"top_eV": 1.52, "reaction_energy_eV": 1.02}, "notes_on_the_results": {"doubts": ["At 250 °C its product mostly falls back.", "Its reaction energy is that of a lower form of the product, to which no way was calculated."]}}], "notes_on_the_results": {"doubts": ["D3's coefficients for Mo switch near these structures, by a step of about 0.18 eV for each such atom, so HSE06-D3(BJ)'s values are less sure."]}}}, "co_reactant_on_what_the_precursor_leaves_at_250_C": {"oxidised Mo": {"cell": "1.46 nm², 127 atoms before the gas, 1×1 k-points and 540 eV", "doubts": ["Some of these results are doubtful; see the notes after them."], "whole_molecule": {"held_by": "no bond or hydrogen bond, going by distances", "shortest_distances_Å": {"its H to the face's O": 2.56}, "bader_charge_of_the_bound_molecule_e": 0.0, "binding_energy_eV": {"r²SCAN+rVV10": -0.11, "rev-vdW-DF2": -0.1, "optB88-vdW": -0.14, "HSE06-D3(BJ)": -0.12, "spread": "0.04 eV (36%)"}, "vibrations": "calculated", "desorption": {"log10_rate_constant_per_second": {"r²SCAN+rVV10": ["at once", "at once", "at once"], "rev-vdW-DF2": ["at once", "at once", "at once"], "optB88-vdW": [12.8, 13.0, 13.0], "HSE06-D3(BJ)": ["at once", "at once", "at once"]}}}, "fastest_reaction_by_r²SCAN+rVV10_at_250_C": {"equation": "Mo(C₆H₆)(C₆H₅)* + H₂ → Mo(C₆H₅)(H₂)* + C₆H₆", "doubts": ["Its top is the highest structure on the lowest way through all that DFT's search calculated, and may be no true saddle.", "Some of these results are doubtful; see the notes after them."], "sort": "displacement of the fragment's C₆H₆", "lengths_at_its_top_Å": {"Mo–C, parting": 4.01, "Mo–H, forming": 2.5}, "reaction_energy_with_the_by_product_in_the_gas_eV": {"r²SCAN+rVV10": 0.59, "rev-vdW-DF2": 0.5, "optB88-vdW": 0.66, "HSE06-D3(BJ)": 0.6, "spread": "0.16 eV (27%)"}, "desorption_barrier_of_the_by_product_eV": {"r²SCAN+rVV10": 0.61, "rev-vdW-DF2": 0.5, "optB88-vdW": 0.64, "HSE06-D3(BJ)": 0.74, "spread": "0.24 eV (39%)"}, "vibrations": "calculated and estimated", "log10_prefactor_per_second_at_250_C": 12.7, "notes_on_the_results": {"doubts": ["An approximate top stands in for its transition state, so its rate is rough."]}}, "log10_rate_of_the_fastest_reaction_per_site_per_second": {"r²SCAN+rVV10": [-0.8, 0.5], "rev-vdW-DF2": [0.1, 1.1, 1.8], "optB88-vdW": [-0.1, 0.8], "HSE06-D3(BJ)": [-0.9, 0.5]}, "other_reactions": [{"equation": "Mo(C₆H₆)(C₆H₅)* + H₂ → MoH(C₆H₅)(C₆H₆·H)*", "doubts": ["Some of these results are doubtful; see the notes after them."], "r²SCAN+rVV10": {"reaction_energy_eV": 0.41}, "notes_on_the_results": {"doubts": ["Its top is a constrained structure, and no saddle.", "At 250 °C its product mostly falls back.", "The total spin changes on its way, and that crossing wasn't calculated.", "Its reaction energy is that of a lower form of the product, to which no way was calculated."]}}, {"equation": "Mo(C₆H₆)(C₆H₅)* + H₂ → MoH(C₆H₆)(C₆H₅)* + H*, with that H on an atom that held the fragment", "doubts": ["Some of these results are doubtful; see the notes after them."], "r²SCAN+rVV10": {"reaction_energy_eV": -0.62}, "notes_on_the_results": {"doubts": ["Another proposed path, which might be lower, came to nothing in DFT.", "The total spin changes on its way, and that crossing wasn't calculated."]}}], "notes_on_the_results": {"doubts": ["D3's coefficients for Mo switch near these structures, by a step of about 0.18 eV for each such atom, so HSE06-D3(BJ)'s values are less sure."]}}, "SiO₂": {"cell": "1.45 nm², 126 atoms before the gas, 1×1 k-points and 540 eV", "whole_molecule": {"held_by": "no bond or hydrogen bond, going by distances", "shortest_distances_Å": {"its H to the face's H": 2.26}, "bader_charge_of_the_bound_molecule_e": 0.0, "binding_energy_eV": {"r²SCAN+rVV10": -0.09, "rev-vdW-DF2": -0.09, "optB88-vdW": -0.11, "HSE06-D3(BJ)": -0.11, "ωB97M-V": -0.11, "spread": "0.02 eV"}, "vibrations": "calculated", "desorption": {"log10_rate_constant_per_second": {"r²SCAN+rVV10": ["at once", "at once", "at once"], "rev-vdW-DF2": ["at once", "at once", "at once"], "optB88-vdW": ["at once", "at once", 13.1], "HSE06-D3(BJ)": ["at once", "at once", 13.1], "ωB97M-V": ["at once", "at once", 13.1]}}}, "fastest_reaction_by_r²SCAN+rVV10_at_250_C": {"equation": "Mo(C₆H₆)(C₆H₆·H)* + H₂ → MoH(C₆H₆)(C₆H₆·H)* + H*, with that H on an atom that held the fragment, and then MoC₁₂H₁₄ leaves to the gas", "doubts": ["Some of these results are doubtful; see the notes after them."], "sort": "scission of its H–H bond across the fragment's bond to the face", "lengths_at_its_top_Å": {"H–H, parting": 0.75, "H–O, forming": 2.28, "Mo–H, forming": 2.45}, "reaction_energy_with_the_by_product_in_the_gas_eV": {"r²SCAN+rVV10": 1.17, "rev-vdW-DF2": 1.15, "optB88-vdW": 1.54, "HSE06-D3(BJ)": 1.14, "ωB97M-V": 1.25, "spread": "0.40 eV (34%)"}, "desorption_barrier_of_the_by_product_eV": {"r²SCAN+rVV10": 1.28, "rev-vdW-DF2": 1.19, "optB88-vdW": 1.52, "HSE06-D3(BJ)": 1.42, "ωB97M-V": 1.37, "spread": "0.33 eV (26%)"}, "vibrations": "calculated and estimated", "log10_prefactor_per_second_at_250_C": 11.7, "notes_on_the_results": {"doubts": ["Its by-product was taken away and the rest relaxed. A short scan of any bond that held it met nothing harder than the reaction itself, but no saddle was searched for, so the rate is an upper limit.", "A path with a saddle 0.29 eV lower was passed over, for its poorer product or its other stages."]}}, "log10_rate_of_the_fastest_reaction_per_site_per_second": {"r²SCAN+rVV10": [-4.4, -2.1, -0.9], "rev-vdW-DF2": [-4.2, -2.1, -1.0], "optB88-vdW": [-8.2, -5.2, -2.9], "HSE06-D3(BJ)": [-4.1, -1.8, -0.6], "ωB97M-V": [-5.3, -2.5, -0.9], "spread": [4.1, 3.4, 2.3]}, "other_reactions": [{"equation": "Mo(C₆H₆)(C₆H₆·H)* + H₂ → Mo(C₆H₆·H)(H₂)* + C₆H₆, with further changes of bonds, with the co-reactant's H–H bond parted", "doubts": ["Some of these results are doubtful; see the notes after them."], "r²SCAN+rVV10": {"reaction_energy_with_the_by_product_in_the_gas_eV": 1.17}, "notes_on_the_results": {"doubts": ["Its top is a constrained structure, and no saddle.", "Bonds other than its own changed too, and the energies include that."]}}, {"equation": "Mo(C₆H₆)(C₆H₆·H)* + H₂ → MoH(C₆H₆)* + C₆H₆·H₂", "doubts": ["Some of these results are doubtful; see the notes after them."], "r²SCAN+rVV10": {"reaction_energy_with_the_by_product_in_the_gas_eV": 1.67}, "notes_on_the_results": {"doubts": ["One of its bonds parts where no saddle was located, so its saddle is that of another stage."]}}]}}, "comparison": {"about": "These are calculated steps on ideal slabs, and no forecast of whether or where a film grows, even where the methods agree. A rule that we built on such steps called 22 of 50 published cases of selective deposition rightly (44%), where always saying “no selectivity” gets 25. What follows comes from the same states as the rates above. The precursor's uptake is how often an empty site gains it for at least a second. Where the bound molecule stays that long, every collision is assumed to count, less any that a calculated saddle before that state turns back. Otherwise it's the collisions times the chance of its likeliest reaction that leaves its central atom there. It has a range where a product can fall back or carry that atom off, or where the whole molecule, if it ignored its neighbours, would fill most sites but leaves within a second, as the further step that uses that state up takes a second or no time. Where r²SCAN+rVV10 has a by-product leave within that second, its calculated exit is the further step, and gives no range.", "log10_of_the_precursor's_uptake_on_oxidised Mo_over_that_on_SiO₂": {"r²SCAN+rVV10": ["4.4 to 7.3", "4.4 to 9.4", "4.4 to 10.7"], "rev-vdW-DF2": ["4.5 to 7.9", "4.5 to 9.8", "4.4 to 11.1"], "optB88-vdW": ["0.0 to 3.4", "0.5 to 6.2", "1.0 to 8.1"], "HSE06-D3(BJ)": ["6.0 to 8.5", "5.7 to 10.4", "5.5 to 11.6"], "spread": [6.0, 5.2, 4.5]}, "at_250_C": "By r²SCAN+rVV10, on oxidised Mo the precursor binds by 2.8 eV and stays, and is assumed to be taken up at every collision, which is an upper limit, as any barrier on its way in is left out. On oxidised Mo it has no bond, and is held only as an ion (+1.0 e), so that binding probably weakens as more arrive. On SiO₂ the precursor is taken up by reacting (O–H* + Mo(C₆H₆)₂ → O–Mo(C₆H₆)(C₆H₆·H)*), at about 10^-5 s⁻¹, or at about 10^0 s⁻¹ if that product, which can fall back, is used up at once. On SiO₂ that reaction may have an easier way than the one that is given, so the rate may be too low. Its calculated uptake is at least tenfold faster on oxidised Mo by r²SCAN+rVV10, rev-vdW-DF2 and HSE06-D3(BJ), but left undecided between the two by optB88-vdW."}}